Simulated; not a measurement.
{"formula": "C12H10CoN6O6", "space_group": "P2_1/c", "property": "Bader charges", "method": {"name": "r²SCAN+rVV10, with Bader's analysis of the density", "program": "our DFT code", "known_error": "In our tests on over 100 crystals, our DFT code's and VASP's mean charges of an element differed by 0.01 e in the median, and by about 0.3 e at most, in perchlorates, where our DFT code's match a calculation with all the electrons."}, "notes": ["Sites are numbered by element in the order of the structure's list, and are given only where an element's atoms differ by 0.05 e or more.", "A Bader charge is not an oxidation state: in a salt it's usually smaller, and in an alloy it also counts how the atoms share the space.", "Our own script averages the atoms' charges, and gives any maximum of the density on a bond between two like atoms of a non-metal or metalloid to those atoms.", "The remaining notes are on the crystal's structure and ground state.", "Without a U, the gap in r²SCAN+rVV10 of a compound with moments on an open d shell can be several times too narrow.", "r²SCAN+rVV10 can choose the wrong magnetic order, or give one to a crystal that really has none."], "caution": "The crystal's structure or ground state is in some doubt; see the notes after the results.", "values": {"mean_charges_e": {"Co": 1.43, "C": 0.73, "O": -1.25, "N": -0.99, "H": 0.33}, "charges_of_unlike_sites_e": {"C1": 1.79, "C2": 1.08, "C3": 0.01, "C4": 0.02, "C5": 1.08, "C6": 0.39, "N1": -1.29, "N2": -0.95, "N3": -0.72, "H1": 0.64, "H2": 0.61, "H3": 0.06, "H4": 0.18, "H5": 0.13}, "mean_basin_volumes_Å3": {"Co": 9.2, "C": 8.7, "O": 17.0, "N": 13.5, "H": 4.5}}, "structure": {"cell": {"a": 7.071, "b": 9.737, "c": 10.273, "beta": 100.68}, "sites": [["Co", "2a", 0, 0, 0], ["C", "4e", 0.2024, 0.0688, 0.273], ["C", "4e", 0.2615, 0.0258, 0.7955], ["C", "4e", 0.3103, 0.0142, 0.5138], ["C", "4e", 0.3577, 0.0369, 0.3904], ["C", "4e", 0.3622, 0.6402, 0.4217], ["C", "4e", 0.4503, 0.5221, 0.1219], ["O", "4e", 0.0103, 0.2158, 0.9964], ["O", "4e", 0.1054, 0.1764, 0.2776], ["O", "4e", 0.1819, 0.5174, 0.6808], ["N", "4e", 0.238, 0.532, 0.4076], ["N", "4e", 0.3929, 0.5451, 0.2444], ["N", "4e", 0.4598, 0.6525, 0.325], ["H", "4e", 0.0696, 0.2412, 0.4267], ["H", "4e", 0.0775, 0.2395, 0.0845], ["H", "4e", 0.1611, 0.0188, 0.5252], ["H", "4e", 0.1921, 0.1186, 0.7536], ["H", "4e", 0.3776, 0.7103, 0.5043]], "relaxed_in": "r²SCAN+rVV10", "starting_structure": "a measured one from the Crystallography Open Database"}, "ground_state": {"method": "r²SCAN+rVV10", "program": "our DFT code", "energy_above_hull_meV_per_atom": 216, "magnetic_order": "ferromagnetic", "kind_of_order_is_decided_in_this_method": false}, "notes_on_the_results": {"notes": ["The remaining notes are on the crystal's structure and ground state.", "The magnetic order is undecided, since the lowest states are too close to rank with confidence. The spins lie 7.1 Å or more apart and hardly couple, so they would be paramagnetic at all but the lowest temperatures."]}, "run_times": {"this_property": ["Our DFT code, r²SCAN+rVV10 single point with Bader charges (70 atoms, 60 k-points, spin-polarised): 3.9 min on 16 vCPUs (AMD EPYC)."]}}